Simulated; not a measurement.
{"formula": "Bi4Ti3O12", "space_group": "I4/mmm", "property": "spin–orbit splittings at the band edges", "method": {"name": "r²SCAN with spin–orbit coupling", "program": "dft", "known_error": "In our tests on 11 semiconductors with no atom heavier than tellurium, r²SCAN's split-off energies were typically 5% under the measured ones (in Carrier and Wei, arXiv:cond-mat/0403409), while its gaps are usually too narrow, and its spin splittings have had only one test against measurement (Sakano et al., arXiv:1205.3005)."}, "notes": ["The bands, and so the gap, were made self-consistent with spin–orbit coupling, with no atom moved.", "The crystal has an inversion, which with time reversal keeps every level twofold, so no band's spins are split.", "Coordinates of k are in the reciprocal axes of the conventional cell.", "The remaining notes are on the crystal's structure and ground state.", "The gap in r²SCAN is typically 20 to 30% too narrow, by our tests.", "With spin–orbit coupling a gap in r²SCAN is usually too narrow, so it needn't be nearer the real one than the gap without."], "structure": {"cell": {"a": 3.811, "c": 32.764}, "sites": [["Bi", "4e", 0, 0, 0.2886], ["Bi", "4e", 0, 0, 0.4332], ["Ti", "2a", 0, 0, 0], ["Ti", "4e", 0, 0, 0.128], ["O", "4c", 0, 0.5, 0], ["O", "4d", 0, 0.5, 0.25], ["O", "4e", 0, 0, 0.0598], ["O", "4e", 0, 0, 0.1822], ["O", "8g", 0, 0.5, 0.1156]], "relaxed_in": "r²SCAN", "starting_structure": "a calculated one from the Materials Project"}, "values": {"r²SCAN_gap_without_the_coupling_eV": 1.98, "r²SCAN_gap_with_the_coupling_eV": 1.54, "valence_top_at": "near k = (0.5, 0.5, 0.27)", "conduction_bottom_at": "Γ", "valence_spin_splitting_meV": 0, "valence_spin_splitting_coefficient_α_eV_Å": 0, "conduction_spin_splitting_meV": 0, "conduction_spin_splitting_coefficient_α_eV_Å": 0}, "measured": ["Measured on Bi4Ti3O12 (phase not stated): band gap 3.1 eV."], "ground_state": {"method": "r²SCAN", "program": "dft", "energy_above_hull_meV_per_atom": 58, "magnetic_order": "none"}, "notes_on_the_results": {"notes": ["Without the coupling, the conduction edge at Γ has three levels within 5.2 meV. With it, the second pair of levels there lies 225 meV higher than the first, and the third 377 meV higher. The closest fit to one threefold level has a split-off energy of 301 meV. That doesn't count as a value, since the fit misses one of the levels by 74 meV.", "Without the coupling, the valence edge isn't a threefold level that lies clear of the other bands, so it gets no split-off energy.", "The remaining notes are on the crystal's structure and ground state.", "The crystal lies 58 meV per atom above another structure of this formula, one from the Materials Project in space group Pc."]}, "run_times": {"this_property": ["r²SCAN+SOC single point with band energies (19 atoms, 49 k-points, with a search for the band edges): 2.5 min on 16 vCPUs (AMD EPYC)."]}}